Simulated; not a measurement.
{"formula": "Y(OH)Se", "space_group": "P2_1/m", "property": "relaxed structure and formation energy", "method": {"name": "r²SCAN", "program": "dft", "known_error": "On compounds other than oxides and halides in our tests, it missed measured formation enthalpies by 0.06 eV per atom and volumes by 1.6% on average. Its competing phases and elements may have used any of our builds. Put on one zero, their energies agreed within 0.13 meV per atom in nine of ten, but about one magnetic run in fifty ended in another state."}, "notes": ["A learned potential took the relaxation's first steps, and DFT finished it. No distortion of lower symmetry was looked for, except any that an order of spins or orbitals brings, so the crystal may be unstable against one.", "The hull is built from a list of measured and predicted phases of these elements, in the same method. Most of those were relaxed by a learned potential and then loosely by DFT, which in a few left the potential's cell as it was.", "In our tests the cohesive energies of 22 transition metals missed by 0.4 eV per atom on average, and a compound carries its elements' errors in proportion.", "The formation energy leaves out zero-point energy, which matters with so much hydrogen.", "The gap in r²SCAN is typically 20 to 30% too narrow, by our tests."], "structure": {"cell": {"a": 5.707, "b": 4.007, "c": 6.441, "beta": 114.33}, "sites": [["Y", "2e", 0.147, 0.25, 0.2792], ["O", "2e", 0.8315, 0.25, 0.9049], ["H", "2e", 0.6568, 0.25, 0.895], ["Se", "2e", 0.6861, 0.25, 0.3532]], "relaxed_in": "r²SCAN", "before_relaxation": {"source": "a calculated one, made by putting other elements into a structure from the Materials Project or the Crystallography Open Database and relaxing it with the learned potential PET-OMat", "space_group": "P2_1/m", "cell": {"a": 5.702, "b": 4.018, "c": 6.567, "beta": 114.82}, "sites": [["Y", "2e", 0.1433, 0.25, 0.2767], ["O", "2e", 0.828, 0.25, 0.9065], ["H", "2e", 0.6465, 0.25, 0.8846], ["Se", "2e", 0.6899, 0.25, 0.3632]]}}, "values": {"formation_energy_eV_per_atom": -2.188, "energy_above_hull_meV_per_atom": 0, "cohesive_energy_eV_per_atom": 5.14, "band_gap_eV": 2.54, "gap_is_direct": false, "least_direct_gap_eV": 3.18, "density_g_per_cm3": 4.58, "volume_Å3_per_atom": 16.78, "magnetic_order": "none", "dimensions_of_bonding": 3, "is_polar": false, "nearest_neighbours_Å": {"O–H": 0.97, "Y–O": 2.34, "H–Se": 2.8}, "neighbours": {"Y": "3 O (1 at 2.34 and 2 at 2.36 Å) and 4 Se (1 at 2.86, 1 at 2.91 and 2 at 2.94 Å)", "O": "1 H at 0.97 Å and 3 Y (1 at 2.34 and 2 at 2.36 Å)", "H": "1 O at 0.97 Å, facing 2 Se at 2.80 Å (O–H···Se 120°)", "Se": "2 H at 2.80 Å (bonded to other atoms) and 4 Y (1 at 2.86, 1 at 2.91 and 2 at 2.94 Å)"}, "shortest_distances_of_other_pairs_Å": {"Y–Y": 3.85}, "lowest_mixture_of_other_formulas": [{"formula": "H2O", "space_group": "Cmc2_1", "share_of_atoms": 0.375, "formation_energy_eV_per_atom": -1.045, "structure_is_from": "the Materials Project"}, {"formula": "Y2Se3", "space_group": "Fddd", "share_of_atoms": 0.312, "formation_energy_eV_per_atom": -2.198, "structure_is_from": "the Materials Project"}, {"formula": "Y2O2Se", "space_group": "P-3m1", "share_of_atoms": 0.312, "formation_energy_eV_per_atom": -3.421, "structure_is_from": "the Materials Project"}], "energy_above_that_mixture_meV_per_atom": -40}, "notes_on_the_results": {"notes": ["Through its 3 O and 4 Se, Y shares edges with 8 Y, and corners with 2 Y.", "The formation energy is relative to hcp Y (ferromagnetic in r²SCAN, unlike the real metal; the moments lower that metal by about 40 meV per Y atom), O₂ molecules, H₂ molecules and trigonal Se.", "Another structure of this formula, one from our own calculations in space group P6_3mc, lies 19 meV per atom above the crystal.", "The relaxed crystal is itself among the listed phases, one from our own calculations.", "No moments survive from a start with parallel spins.", "The band gap is indirect, from the zone-boundary point k = (0, 0, 0.5) to a point near k = (0, 0.35, 0). The least direct gap lies at a point near k = (0.07, 0.28, −0.01). Here k is in the reciprocal axes of the conventional cell."]}, "run_times": {"relaxation_and_ground_state": ["r²SCAN single point, 2 runs (8 atoms): 10 s (294 k-points) and 17 s (72 k-points, spin-polarised) on 4 vCPUs.", "r²SCAN relaxation (8 atoms, 72 k-points, 6 steps): 11 s on 4 vCPUs (AMD EPYC).", "r²SCAN single point with band energies, 3 runs (8 atoms, 72 k-points): from 6 s (bands at 17 k-points) to 10 s (bands at 153 k-points) on 4 vCPUs (AMD EPYC), summing to 23 s.", "Together these used 4.1 vCPU-minutes."]}}